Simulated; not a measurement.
{"formula": "CaSi2B2O8", "space_group": "P-1", "property": "Seebeck coefficient against doping and temperature", "of": {"carriers": "holes"}, "method": {"name": "Boltzmann equation at a constant relaxation time, on HSE06's bands with spin–orbit coupling, as our own script fitted them to its levels and r²SCAN's", "program": "The DFT code and BoltzTraP2 26.3.1", "known_error": "In our only tests with gaps over 1 eV in r²SCAN, on three oxides and TiCoSb, whose gaps reach 2.2 eV, it fell short of all 14 measured coefficients, typically by a third."}, "notes": ["BoltzTraP2 interpolated the bands from 351 k-points that symmetry leaves distinct, and misses further points near the edges by about 1 meV.", "Each mass is that of one parabolic band with as many holes and the same conductivity or Seebeck coefficient.", "While one sign of carrier conducts, the coefficient depends on how the relaxation time changes with energy, and not on its length. The second set of values has scattering in proportion to the density of states, which in doped crystals missed measurements by more, nearly always falling short, and sometimes had the wrong sign.", "The highest power factor is sought among the dopings of 10¹⁷ to 10²¹ per cm³ that give the coefficient the carriers' own sign, and leave the Fermi level within 0.5 eV of the gap.", "Doping only moves the Fermi level in the static crystal's bands, which is crude at 10²¹ per cm³. Phonon drag and polarons are left out, and whether the crystal can be so doped or so heated isn't calculated.", "The remaining notes are on the crystal's structure and ground state.", "The gap in r²SCAN is typically 20 to 30% too narrow, by our tests."], "caution": "Some of these results are doubtful; see the notes after them.", "structure": {"cell": {"a": 5.65, "b": 5.676, "c": 7.011, "alpha": 104.13, "beta": 90.91, "gamma": 95.82}, "sites": [["Ca", "2i", 0.0822, 0.3171, 0.2211], ["Si", "2i", 0.3152, 0.8254, 0.5109], ["Si", "2i", 0.4344, 0.9054, 0.1564], ["B", "2i", 0.0576, 0.2036, 0.7691], ["B", "2i", 0.3829, 0.5268, 0.7759], ["O", "2i", 0.0406, 0.7621, 0.4113], ["O", "2i", 0.1295, 0.8798, 0.109], ["O", "2i", 0.1906, 0.4353, 0.8792], ["O", "2i", 0.2422, 0.0202, 0.7376], ["O", "2i", 0.3014, 0.5797, 0.6021], ["O", "2i", 0.3873, 0.074, 0.3947], ["O", "2i", 0.4276, 0.6434, 0.2571], ["O", "2i", 0.4897, 0.2103, 0.0829]], "relaxed_in": "r²SCAN", "starting_structure": "a calculated one from the Materials Cloud three-dimensional crystals database, as copied in the data set Massive Atomic Diversity"}, "values": {"net_doping_per_cm3": [1e+18, 1e+19, 1e+20, 1e+21], "seebeck_coefficient_microvolt_per_K": {"300 K": [651, 453, 255, 73], "600 K": [714, 516, 318, 126], "900 K": [752, 553, 355, 160]}, "seebeck_coefficient_with_scattering_by_density_of_states_microvolt_per_K": {"300 K": [635, 436, 239, 51], "600 K": [688, 489, 290, 91], "900 K": [719, 520, 322, 122]}, "seebeck_coefficient_by_axis_microvolt_per_K": {"best conducting": {"300 K": [652, 453, 255, 74], "600 K": [715, 516, 318, 127], "900 K": [750, 551, 353, 157]}, "second": {"300 K": [649, 451, 253, 69], "600 K": [708, 510, 311, 117], "900 K": [747, 549, 350, 157]}, "third": {"300 K": [669, 471, 278, 135], "600 K": [815, 618, 422, 242], "900 K": [885, 687, 489, 293]}}, "conductivity_over_relaxation_time_1e18_per_ohm_m_s": {"300 K": [0.012, 0.12, 1.1, 10], "600 K": [0.0099, 0.099, 0.98, 8.6], "900 K": [0.008, 0.08, 0.79, 7.0]}, "conductivity_over_relaxation_time_by_axis_1e18_per_ohm_m_s": {"best conducting": {"300 K": [0.024, 0.24, 2.4, 21], "600 K": [0.021, 0.21, 2.1, 18], "900 K": [0.017, 0.17, 1.7, 15]}, "second": {"300 K": [0.01, 0.1, 0.99, 8.5], "600 K": [0.0084, 0.083, 0.82, 7.0], "900 K": [0.0066, 0.066, 0.65, 5.6]}, "third": {"300 K": [0.00025, 0.0025, 0.025, 0.29], "600 K": [0.00034, 0.0035, 0.035, 0.44], "900 K": [0.00049, 0.0049, 0.05, 0.58]}}, "fermi_level_below_the_valence_band_top_eV": {"300 K": [-0.14, -0.08, -0.02, 0.09], "600 K": [-0.33, -0.21, -0.09, 0.07], "900 K": [-0.54, -0.36, -0.18, 0.03]}, "conductivity_mass_in_electron_masses": {"300 K": [2.4, 2.4, 2.5, 2.8], "600 K": [2.8, 2.8, 2.9, 3.3], "900 K": [3.5, 3.5, 3.6, 4.1]}, "seebeck_mass_in_electron_masses": {"300 K": [3.4, 3.4, 3.3, 2.5], "600 K": [2.8, 2.8, 2.7, 2.4], "900 K": [2.5, 2.5, 2.4, 2.2]}, "highest_power_factor_over_relaxation_time_1e10_W_per_m_K2_s": {"300 K": 8.8, "600 K": 15, "900 K": 18}, "doping_at_that_power_factor_per_cm3": {"300 K": 3e+20, "600 K": 5e+20, "900 K": 7e+20}, "seebeck_coefficient_at_that_power_factor_microvolt_per_K": {"300 K": 174, "600 K": 178, "900 K": 186}, "gap_of_these_bands_eV": 8.03}, "ground_state": {"method": "r²SCAN", "program": "dft", "energy_above_hull_meV_per_atom": 159, "magnetic_order": "none"}, "notes_on_the_results": {"notes": ["The bands are r²SCAN's, corrected by a fit to HSE06's own levels at 40 k-points. Near the edges the fit misses a point that is left out of it by about 4 meV, on average.", "The bands have a gap of 8.03 eV, against a gap of 6.74 eV in r²SCAN with spin–orbit coupling.", "Within 0.3 eV of their top, the valence bands have maxima at the zone-boundary point k = (0.5, −0.5, 0) (one valley). Here k is in the reciprocal axes of the conventional cell. Valleys with a barrier of under 15 meV between them count as one.", "The values without an axis are for grains of all orientations side by side. In so low a symmetry the axes are the conductivity's principal ones, which are found anew at each doping and temperature. It can conduct under 5% as well along the third as it does at best, so the coefficient there is of little use.", "The remaining notes are on the crystal's structure and ground state.", "The crystal lies 159 meV per atom above another structure of this formula, a measured one (COD 9011472) in space group Pnma."]}, "run_times": {"this_property": ["r²SCAN+SOC single point with band energies, 6 runs (26 atoms, 48 k-points): from 20 s (bands at 10 k-points) to 97 s (bands at 95 k-points) on 16 vCPUs (Intel Xeon), summing to 6.2 min.", "Gaussian-process model of a hybrid's correction to the bands, 3 runs: 3 to 4 s each on 4 vCPUs (AMD EPYC), summing to 10 s.", "HSE06+SOC single point with band energies, 2 runs (26 atoms, 18 k-points, light settings): 66 s (bands at 18 k-points) and 2.5 min (bands at 12 k-points) on 16 vCPUs.", "BoltzTraP2, band interpolation and Boltzmann transport (26 atoms, 13 bands, 351 irreducible k-points): 7 s on 4 vCPUs (AMD EPYC).", "BoltzTraP2, band interpolation and search for valleys (26 atoms, 13 bands, 351 irreducible k-points): 3 s on 4 vCPUs (AMD EPYC).", "Together these used 2.6 vCPU-hours."]}}